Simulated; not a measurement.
{"what": "The least recoil energy that knocks SiBr off a surface, as in sputtering and in the ion step of plasma atomic layer etching", "surface": "Si(100)-(2×1), with one H on each dimer atom, then modified (H replaced by Br: 4 in the cell, or 3.4 per nm²)", "kick": "It's given to the group SiBr, led by its Si, along the outward normal. All its atoms get the same velocity, whereas a real collision usually hits one. Of a recoil of the Si alone, only 26% would be the motion of the group as a whole, so its threshold could be quite different.", "series": "Other records change the material, its ending, the modifier, its coverage, the kicked atoms or the angle.", "method": "Born–Oppenheimer molecular dynamics in plane-wave PAW DFT, with r²SCAN in VASP, a cutoff of 400 eV and no dipole correction. It has a shifted 2×2 mesh, Gaussian smearing of 0.08 eV, whose free energy it follows, and the PAW files Br, H and Si.", "search": "The kicked atoms are given one common velocity, and the rest start still, at 0 K. Velocity Verlet moves them on VASP's forces, with no thermostat and a time step that keeps each move under about 0.1 Å. As bonds stretch, the electrons are solved again from spin-polarised starts, and a lower state is taken. A trial near the threshold then goes back to about where that state became the lower. The energy that it still gains is added to the outward motion of the kicked atoms and their ligands. A trial ends once the leading atom has turned back, or has come clear, with whatever it carries, by 2.5 Å more than the covalent radii's sum and at least 4 Å, or by 0.8 Å less once it's over the whole slab and pulled by under 0.2 eV/Å. One that does neither in 1.6 ps or 700 steps, or that nears the slab's next image, counts as not leaving. One that is clear counts as leaving if it has energy to spare. That is its kinetic energy along the normal, less the binding that remains and the numerical drift of the total energy, of which a hot molecule, or one with atoms that weren't kicked, is charged only its rise's share. The binding comes from the slab and the fragment calculated apart, each neutral and as it stands. Kicks are tried until one that takes it off and one that doesn't lie within 6%. That assumes that a stronger kick never does less, which can fail where the atom runs into others or can take them with it. Where that seemed likely, a weaker kick was tried too.", "limits": "This is one site and one direction, and counts only the first flight. What leaves is taken to be neutral, and the electrons stay in their lowest state that was found. Their total spin is free to change, which a real flight may be too quick for, and would then cost more. There are no vibrations, which would spread the threshold, and no spin–orbit coupling, which would lower it for a heavy open-shell atom. It isn't the ion energy at which sputtering begins, since an ion passes on only part of its energy, and that has to be turned outwards.", "check_against_measurements": "Three thresholds in r²SCAN were checked against electron-beam damage. A threshold's largest part is the energy to free an atom, which was checked by 24 elements' cohesive energies, without zero-point or spin–orbit terms. In r²SCAN those are a mean of 0.36 eV (6%) off, and the differences between elements 0.51 eV (25%), of which 94% have the right sign. The three thresholds meet the marks that were set beforehand, but those differences miss theirs, of 20%, so a comparison between elemental solids is rough. Si's own cohesive energy is 4.67 eV, 0.2% over its sublimation enthalpy at 298 K (CODATA, 1989). Its bonds to other elements weren't checked.", "slab": "Br₄H₂₀Si₅₆, over 118 Å². The slab was cut from the bulk crystal, with 7 atomic layers and an H-capped back. The lowest 2 layers and their H are held. Of the surface before its modification: This is the flat monohydride, whereas a wafer that was last cleaned in HF is rougher and richer in H. The modified layer is the lowest, in r²SCAN+rVV10 in our DFT code, of those that learned potentials proposed after 5,973 trial structures. A plasma leaves a layer that is less ordered, and often thicker. Its lattice is r²SCAN+rVV10's, from our DFT code. Its free atoms were relaxed in r²SCAN in VASP, to a largest force of 0.04 eV/Å.", "threshold_in_r²SCAN": {"eV": 18.5, "between_eV": [18.02, 19.03], "found": "as the middle of those two kicks, to within 2.7%", "the_Si_leaves_just_above_it_as": "SiBr, so stretched that it may come apart", "ratio_to_the_frozen_removal_energy": 2.89}, "doubts": ["Some of these results are doubtful; see the notes after them."], "the_kicked_atoms": {"about": "In r²SCAN, before the kick. Bonds are judged by distance, up to 1.25 times the covalent radii's sum, but none is counted between a compound's cations, and only one for an H on a non-metal. Bader's charges scatter by about 0.1 e between like atoms, and divide a bond between the host's own atoms unreliably.", "kicked_mass_Da": 108.0, "depth_of_the_Si_under_the_highest_atom_Å": 2.07, "bonds_to_the_rest_Å": {"Si–Si": [2.35, 2.35, 2.41]}, "bonds_within_the_group_Å": {"Si–Br": [2.24]}, "Bader_charges_e": {"the_kicked_Si": 0.52, "the_whole_group": -0.15, "mean_of_the_atoms_that_hold_it": {"Si": 0.28}}, "the_slab's_gap_on_these_k_points_eV": 1.64}, "frozen_removal_energy": {"about": "The energy to take the kicked atoms far away with every atom frozen, theirs and the slab's, as single points on the r²SCAN structure. The slab and the free atoms are each neutral, and each the lowest that a few starting spins led to. The other methods start from r²SCAN's electronic states, and only rVV10 has long-range dispersion. Nothing relaxes, so it's more than a desorption energy.", "eV": {"r²SCAN": 6.4, "r²SCAN+rVV10": 6.66, "PBEsol": 6.41, "RPBE": 5.64, "HSE06": 6.47}, "the_methods": "agree that it costs energy", "spread_eV": 1.02, "spread_%_of_r²SCAN's": 15.9, "moments_in_r²SCAN_μB": {"free SiBr": 1, "the slab that is left": 1.0}}, "trials_in_r²SCAN": [{"kick_eV": 9.261, "outcome": "the Si turned back", "kicked_atoms_that_tore_off_the_Si": ["Br"], "after_fs": 87, "steps_calculated": 42, "highest_rise_of_the_group's_centre_Å": 2.38, "gained_by_changes_of_spin_state_eV": 0.04, "drift_of_the_total_energy_%_of_the_kick": 0.5}, {"kick_eV": 11.58, "outcome": "the Si turned back", "kicked_atoms_that_tore_off_the_Si": ["Br"], "after_fs": 82, "steps_calculated": 46, "highest_rise_of_the_group's_centre_Å": 2.69, "gained_by_changes_of_spin_state_eV": 0.04, "drift_of_the_total_energy_%_of_the_kick": 0.3}, {"kick_eV": 14.47, "outcome": "the Si turned back", "kicked_atoms_that_tore_off_the_Si": ["Br"], "others_that_flew_clear_and_were_taken_out": ["Br, with 6.5 eV along the normal"], "after_fs": 83, "steps_calculated": 54, "highest_rise_of_the_group's_centre_Å": 3.16, "gained_by_changes_of_spin_state_eV": 0.04, "drift_of_the_total_energy_%_of_the_kick": 0.3}, {"kick_eV": 18.02, "outcome": "the Si turned back", "kicked_atoms_that_tore_off_the_Si": ["Br"], "others_that_flew_clear_and_were_taken_out": ["Br, with 6.54 eV along the normal"], "after_fs": 153, "steps_calculated": 79, "highest_rise_of_the_group's_centre_Å": 4.51, "gained_by_changes_of_spin_state_eV": 0.03, "drift_of_the_total_energy_%_of_the_kick": 0.2}, {"kick_eV": 19.03, "outcome": "SiBr leaves, and is so stretched that it may come apart", "kicked_atoms_that_tore_off_the_Si": ["Br"], "after_fs": 123, "steps_calculated": 75, "highest_rise_of_the_group's_centre_Å": 5.51, "kinetic_energy_along_the_normal_eV": 7.91, "binding_that_remains_eV": 0.14, "spare_eV": 7.69, "gained_by_changes_of_spin_state_eV": 0.07, "drift_of_the_total_energy_%_of_the_kick": 0.4}, {"kick_eV": 20.1, "outcome": "SiBr leaves", "after_fs": 102, "steps_calculated": 65, "highest_rise_of_the_group's_centre_Å": 4.93, "kinetic_energy_along_the_normal_eV": 9.99, "binding_that_remains_eV": 0.12, "spare_eV": 9.78, "gained_by_changes_of_spin_state_eV": 0.08, "drift_of_the_total_energy_%_of_the_kick": 0.4}, {"kick_eV": 22.43, "outcome": "SiBr leaves", "after_fs": 85, "steps_calculated": 63, "highest_rise_of_the_group's_centre_Å": 4.56, "drift_of_the_total_energy_%_of_the_kick": 0.3}], "the_slowest_flight_that_left": {"about": "In r²SCAN, after the kick of 19.03 eV. The rise, the kinetic energy and the pull are along the normal, for the centre of mass of the kicked atoms with any ligands that hung on them, less any that have broken away. Their moment is that within the PAW spheres, which hold only part of it.", "columns": ["fs", "rise_Å", "kinetic_energy_eV", "the_cell's_potential_energy_eV", "pull_back_eV_per_Å", "moment_μB"], "rows": [[9.03, 0.52, 18.06, 0.93, 3.37, 0.0], [18.41, 1.04, 15.94, 2.67, 4.55, 0.0], [28.05, 1.53, 13.73, 4.4, 3.92, 0.0], [38.02, 2.02, 12.37, 5.59, 2.67, 0.27], [50.13, 2.57, 11.22, 6.62, 1.66, 0.0], [60.99, 3.05, 10.41, 7.48, 1.7, 0.0], [72.38, 3.53, 9.63, 8.41, 1.54, 0.0], [84.34, 4.02, 8.94, 9.27, 1.27, 0.0], [96.88, 4.51, 8.45, 9.86, 0.89, 0.06], [109.93, 5.01, 8.08, 10.24, 0.5, 0.06], [123.13, 5.51, 7.91, 10.33, 0.19, 0.09]], "hardest_pull_eV_per_Å": 4.58, "at_a_rise_of_Å": 1.21, "as_SiBr_comes_clear": {"angle_from_the_normal_deg": 9, "kinetic_energy_of_its_sideways_motion_eV": 0.21, "kinetic_energy_of_its_rotation_and_vibration_eV": 0.01, "kinetic_energy_of_the_slab_eV": 0.65, "largest_move_of_an_atom_of_the_slab_Å": 0.96}}, "tests_of_the_method": {"The frozen removal energy in r²SCAN on a Γ-centred 3×3 mesh": {"eV": 6.4, "difference_eV": 0.0, "difference_%": 0.0}}, "structure": {"about": "In Å, with atoms counted from 0.", "cell": [[10.872, 0.0, 0.0], [0.0, 10.872, 0.0], [0.0, 0.0, 25.0]], "symbols": ["Si", "Si", "Si", "Si", "Si", "Si", "Si", "Si", "Si", "Si", "Si", "Si", "Si", "Si", "Si", "Si", "H", "H", "H", "H", "H", "H", "H", "H", "H", "H", "H", "H", "H", "H", "H", "H", "Si", "Si", "Si", "Si", "Si", "Si", "Si", "Si", "Si", "Si", "Si", "Si", "Si", "Si", "Si", "Si", "Si", "Si", "Si", "Si", "Si", "Si", "Si", "Si", "Si", "Si", "Si", "Si", "Si", "Si", "Si", "Si", "Si", "Si", "Si", "Si", "Si", "Si", "Si", "Si", "H", "Br", "H", "Br", "H", "Br", "H", "Br"], "positions": [[5.436, 5.436, 2.928], [8.154, 8.154, 2.928], [5.436, 0.0, 2.928], [8.154, 2.718, 2.928], [0.0, 5.436, 2.928], [2.718, 8.154, 2.928], [0.0, 0.0, 2.928], [2.718, 2.718, 2.928], [9.513, 6.795, 4.287], [1.359, 9.513, 4.287], [9.513, 1.359, 4.287], [1.359, 4.077, 4.287], [4.077, 6.795, 4.287], [6.795, 9.513, 4.287], [4.077, 1.359, 4.287], [6.795, 4.077, 4.287], [4.63, 4.63, 2.006], [6.242, 6.242, 2.006], [7.348, 7.348, 2.006], [8.959, 8.959, 2.006], [4.632, 10.068, 2.0], [6.239, 0.804, 2.0], [7.35, 1.914, 2.0], [8.957, 3.522, 2.0], [0.804, 6.239, 2.0], [10.068, 4.632, 2.0], [3.522, 8.957, 2.0], [1.914, 7.35, 2.0], [0.806, 0.806, 2.006], [10.066, 10.066, 2.006], [1.912, 1.912, 2.006], [3.524, 3.524, 2.006], [8.176, 5.414, 5.642], [0.024, 8.13, 5.644], [8.131, 0.022, 5.642], [10.847, 2.742, 5.644], [2.696, 5.458, 5.642], [5.411, 8.178, 5.644], [2.74, 10.849, 5.642], [5.46, 2.694, 5.644], [1.361, 6.793, 7.083], [4.075, 9.515, 7.083], [1.359, 1.36, 6.916], [4.077, 4.077, 6.916], [6.794, 6.795, 6.916], [9.513, 9.513, 6.916], [6.797, 1.357, 7.083], [9.511, 4.079, 7.083], [0.0, 5.436, 8.482], [2.718, 8.154, 8.482], [0.0, 0.001, 8.233], [2.718, 2.719, 8.233], [5.436, 5.436, 8.233], [8.153, 8.154, 8.233], [5.436, 0.0, 8.482], [8.154, 2.718, 8.482], [4.159, 6.731, 9.723], [6.86, 9.431, 9.723], [4.012, 1.442, 9.722], [6.712, 4.142, 9.723], [9.448, 6.878, 9.722], [1.277, 9.578, 9.723], [9.595, 1.295, 9.723], [1.424, 3.995, 9.723], [3.226, 4.928, 10.914], [5.939, 7.651, 10.964], [2.21, 0.509, 10.914], [4.932, 3.222, 10.963], [7.646, 5.945, 10.914], [10.368, 8.658, 10.963], [8.662, 10.364, 10.914], [0.503, 2.215, 10.964], [0.143, 2.576, 12.362], [8.261, 5.332, 12.983], [10.729, 8.296, 12.362], [8.049, 10.976, 12.984], [5.293, 2.86, 12.362], [2.614, 5.541, 12.984], [5.579, 8.011, 12.363], [2.825, -0.104, 12.983]], "held_atoms": [0, 1, 2, 3, 4, 5, 6, 7, 8, 9, 10, 11, 12, 13, 14, 15, 16, 17, 18, 19, 20, 21, 22, 23, 24, 25, 26, 27, 28, 29, 30, 31], "kicked_atoms": [64, 77], "direction_of_the_kick": [0, 0, 1], "moves_of_over_0.2_Å_by_the_end_of_the_trial_at_19.03_eV": {"Si 42": [0.08, 0.12, 0.16], "Si 44": [-0.11, -0.08, 0.17], "Si 51": [0.11, 0.13, 0.26], "Si 52": [-0.13, -0.11, 0.26], "Si 54": [-0.05, 0.11, 0.17], "Si 55": [-0.11, 0.05, 0.17], "Si 56": [-0.35, -0.21, 0.22], "Si 58": [0.08, 0.22, 0.32], "Si 59": [-0.22, -0.08, 0.32], "Si 63": [0.21, 0.35, 0.22], "Si 64": [0.12, -0.12, 4.24], "Si 65": [-0.18, -0.14, 0.07], "Si 67": [0.2, -0.2, 0.74], "Si 71": [0.14, 0.18, 0.07], "H 76": [0.64, -0.64, 0.33], "Br 77": [0.32, -0.32, 5.96]}}, "notes_on_the_results": {"doubts": ["A kick of 9.261 eV already tears Br off the Si, which stays. So the kick that the Si needs doesn't show how strongly it's held."]}, "run_times": ["r²SCAN relaxation in VASP (80 atoms): 196 s on 32 vCPUs (AMD EPYC).", "single point in VASP (r²SCAN), 7 runs (78 to 80 atoms): 58 to 783 s each on 32 vCPUs (AMD EPYC, Intel Xeon).", "single points of a free atom or molecule in VASP, in several spin states (r²SCAN), 4 runs (2 atoms): 52 to 213 s each on 16 vCPUs (AMD EPYC).", "a leg of a r²SCAN trajectory in VASP, 15 runs (80 atoms): 997 to 5,366 s each on 32 vCPUs (AMD EPYC, Intel Xeon).", "single points in VASP (r²SCAN, r²SCAN+rVV10, PBEsol, RPBE), 2 runs (78 to 80 atoms): 150 to 658 s each on 32 vCPUs (AMD EPYC).", "single points of a free atom or molecule in VASP, in several spin states (r²SCAN, r²SCAN+rVV10, PBEsol, RPBE) (2 atoms): 82 s on 16 vCPUs (AMD EPYC).", "r²SCAN single point in VASP, with Bader's charges by critic2 (80 atoms): 97 s on 32 vCPUs (AMD EPYC).", "single points in VASP (r²SCAN, HSE06), 2 runs (78 to 80 atoms): 764 to 1,152 s each on 32 vCPUs (AMD EPYC, Intel Xeon).", "single points of a free atom or molecule in VASP, in several spin states (r²SCAN, HSE06) (2 atoms): 76 s on 16 vCPUs (AMD EPYC)."]}